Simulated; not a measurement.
{"formula": "RbNi(CN)2Cl", "space_group": "I4/mmm", "property": "electronic permittivity and Born charges", "method": {"name": "HSE06 perturbation theory, with the ions held, on the structure from r²SCAN, in its magnetic order and averaged over that order's domains", "program": "dft", "known_error": "In our tests of HSE06 on 15 magnetic insulators, beside four in which it gave no value or didn't finish, the electronic permittivity was typically 6% from the measured one, and no crystal's mean error was much over 10%, except in two compounds of Eu, whose values were 20 and 51% too high."}, "notes": ["The indices and the reflectance, at normal incidence, hold well below the gap and above the vibrations, and the polarisability is by Clausius and Mossotti's relation. A single permittivity is a mean over directions, and the single index and the reflectance follow from the mean electronic permittivity. The principal indices are listed lowest first, and the birefringence is their spread.", "Tensors have x along a and y in the plane of a and b, and a Born tensor is that of the atom at its site's listed position, with a row for each direction of the field. An element's sites are numbered in the structure's order.", "The structure's stability wasn't tested in HSE06.", "The remaining notes are on the crystal's structure and ground state.", "r²SCAN can choose the wrong magnetic order, or give one to a crystal that really has none."], "caution": "The crystal's structure or ground state is in some doubt; see the notes after the results.", "values": {"electronic_permittivity": 2.87, "refractive_index": 1.69, "principal_refractive_indices": [1.671, 1.706, 1.706], "birefringence": 0.036, "reflectance_below_the_gap": 0.066, "electronic_polarisability_Å3_per_formula_unit": 12.5, "electronic_permittivity_tensor": [[2.91, 0, 0], [0, 2.91, 0], [0, 0, 2.79]], "born_charges_e": [{"site": "Rb", "mean": 1.24, "tensor": [[1.29, 0, 0], [0, 1.29, 0], [0, 0, 1.16]]}, {"site": "Ni1", "mean": -0.06, "tensor": [[-0.77, 0, 0], [0, -0.77, 0], [0, 0, 1.37]]}, {"site": "Ni2", "mean": 2.03, "tensor": [[1.84, 0, 0], [0, 1.84, 0], [0, 0, 2.41]]}, {"site": "C", "mean": 0.35, "tensor": [[0.61, 0.31, 0], [0.31, 0.61, 0], [0, 0, -0.16]]}, {"site": "N", "mean": -0.84, "tensor": [[-1.02, -0.49, 0], [-0.49, -1.02, 0], [0, 0, -0.47]]}, {"site": "Cl", "mean": -1.26, "tensor": [[-1.0, 0, 0], [0, -1.0, 0], [0, 0, -1.78]]}]}, "structure": {"cell": {"a": 7.054, "c": 10.958}, "sites": [["Rb", "4d", 0, 0.5, 0.25], ["Ni", "2a", 0, 0, 0], ["Ni", "2b", 0, 0, 0.5], ["C", "8h", 0.1827, 0.1827, 0], ["N", "8h", 0.2991, 0.2991, 0], ["Cl", "4e", 0, 0, 0.2745]], "relaxed_in": "r²SCAN", "starting_structure": "a calculated one from the Materials Project"}, "ground_state": {"method": "r²SCAN", "program": "dft", "energy_above_hull_meV_per_atom": 178, "magnetic_order": "antiferromagnetic"}, "notes_on_the_results": {"notes": ["The remaining notes are on the crystal's structure and ground state.", "Without a U, the gap in r²SCAN of a compound with moments on an open d shell can be several times too narrow."]}, "run_times": {"this_property": ["HSE06 single point (28 atoms, 15 k-points, spin-polarised): 1.8 min on 16 vCPUs (Intel Xeon).", "HSE06 DFPT permittivity and Born charges with their ground state (28 atoms, 15 k-points, further k-points of its own for the field's response, spin-polarised): 20 min on 32 vCPUs (Intel Xeon).", "Together these used 11 vCPU-hours."]}}